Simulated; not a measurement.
{"formula": "Ba6Co6O16F", "space_group": "Cm", "property": "Bader charges", "method": {"name": "r²SCAN+U (U = 2.3 eV on Co), with Bader's analysis of the density", "program": "our DFT code", "known_error": "In our tests on over 100 crystals, our DFT code's and VASP's mean charges of an element differed by 0.01 e in the median, and by about 0.3 e at most, in perchlorates, where our DFT code's match a calculation with all the electrons."}, "notes": ["Sites are numbered by element in the order of the structure's list, and are given only where an element's atoms differ by 0.05 e or more.", "A Bader charge is not an oxidation state: in a salt it's usually smaller, and in an alloy it also counts how the atoms share the space.", "Our own script averages the atoms' charges, and gives any maximum of the density on a bond between two like atoms of a non-metal or metalloid to those atoms.", "The remaining notes are on the crystal's structure and ground state.", "In our tests on oxides, the gap in r²SCAN with a U missed measured ones by 0.5 eV on average, and was about as often too wide as too narrow.", "r²SCAN+U can choose the wrong magnetic order, or give one to a crystal that really has none.", "With a U, an order of the d orbitals can distort a crystal far more than it really does."], "caution": "The crystal's structure or ground state is in some doubt; see the notes after the results.", "values": {"mean_charges_e": {"Ba": 1.62, "Co": 1.59, "O": -1.15, "F": -0.86}, "charges_of_unlike_sites_e": {"Co1": 1.61, "Co2": 1.63, "Co3": 1.53, "Co4": 1.62, "Co5": 1.58, "Co6": 1.57, "O1": -1.17, "O2": -1.06, "O3": -1.15, "O4": -1.21, "O5": -1.23, "O6": -1.17, "O7": -1.18, "O8": -1.23, "O9": -1.11, "O10": -1.13, "O11": -1.07}, "mean_basin_volumes_Å3": {"Ba": 22.5, "Co": 7.8, "O": 12.7, "F": 17.1}}, "structure": {"cell": {"a": 9.903, "b": 5.689, "c": 14.287, "beta": 90.98}, "sites": [["Ba", "2a", 0, 0, 0], ["Ba", "2a", 0.001, 0, 0.678], ["Ba", "2a", 0.0016, 0, 0.3742], ["Ba", "2a", 0.3205, 0, 0.1887], ["Ba", "2a", 0.6649, 0, 0.5333], ["Ba", "2a", 0.6692, 0, 0.8343], ["Co", "2a", 0.3285, 0, 0.6005], ["Co", "2a", 0.331, 0, 0.944], ["Co", "2a", 0.3338, 0, 0.4284], ["Co", "2a", 0.335, 0, 0.7714], ["Co", "2a", 0.668, 0, 0.0675], ["Co", "2a", 0.6725, 0, 0.2997], ["O", "2a", 0.1708, 0, 0.532], ["O", "2a", 0.1889, 0, 0.8544], ["O", "2a", 0.4818, 0, 0.6869], ["O", "2a", 0.4926, 0, 0.0315], ["O", "2a", 0.5044, 0, 0.3401], ["O", "2a", 0.7413, 0, 0.1823], ["O", "4b", 0.252, 0.2378, 0.013], ["O", "4b", 0.2534, 0.2347, 0.3522], ["O", "4b", 0.2621, 0.2209, 0.6889], ["O", "4b", 0.4024, 0.2194, 0.5189], ["O", "4b", 0.4075, 0.2138, 0.8581], ["F", "2a", 0.0553, 0, 0.1845]], "relaxed_in": "r²SCAN+U (U = 2.3 eV on Co)", "starting_structure": "a calculated one from the Materials Project"}, "ground_state": {"method": "r²SCAN+U", "program": "our DFT code", "energy_above_hull_meV_per_atom": 13, "magnetic_order": "antiferromagnetic", "kind_of_order_is_decided_in_this_method": false}, "notes_on_the_results": {"notes": ["The remaining notes are on the crystal's structure and ground state.", "The crystal's relaxation began in space group Amm2 with 29 atoms in the primitive cell, and didn't keep that symmetry.", "Started from a learned potential's guess instead, DFT relaxes the crystal into another form, with space group Cm and 13.76 Å³ per atom, which is 7 meV per atom lower, and which the energy above the hull doesn't count."]}, "run_times": {"this_property": ["Our DFT code, r²SCAN+U single point with Bader charges (58 atoms, 48 k-points, spin-polarised): 13 min on 16 vCPUs (Intel Xeon)."]}}